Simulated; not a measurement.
{"series": "BH2N(CH3)2* → N(CH3)2* + BH2*, on the clean faces of conductors", "what_changes": "the face", "about": "These values are gathered from the members' own records, and the series may have further members that aren't given here. A pair of members is compared in the methods that have both. The methods disagree on it if two put it in opposite orders, each by more than any stated margin, and it's otherwise too close to tell if one is within that margin. Signs are counted likewise. A percentage is null where the mean size is within the margin. Agreement between methods doesn't show that they're right.", "quantities": [{"quantity": "the reaction's energy, in eV", "methods_and_checks": ["Plane-wave PAW DFT. rev-vdW-DF2 made the structures and vibrations, from starts that learned potentials proposed, and r²SCAN+rVV10, optB88-vdW and RPBE are single points on those structures. optB88-vdW is close kin to rev-vdW-DF2, so their agreement shows little, and RPBE has no dispersion, so it binds large fragments too weakly. A star marks what is adsorbed. Each fragment is alone in its cell on a clean face, where a film that grows is crowded and rough. Energies are electronic, with no zero-point energy unless they say so. Against 9 binding energies of H, O and small molecules on Ru, Rh and Ir, derived from measurements, the mean absolute error was 0.33 eV (29% of the mean size) in rev-vdW-DF2, 0.49 (43%) in r²SCAN+rVV10, 0.33 (29%) in optB88-vdW and 0.29 (25%) in RPBE. In rev-vdW-DF2, all of them were too strong. RPBE's error is mostly that of NH₃ and two alkanes, which it binds too weakly or not at all. In rev-vdW-DF2, 7 differences between them of over 0.2 eV (0.61 on average) were 25% off, and 100% had the right sign. So rev-vdW-DF2 missed our pass mark (0.2 eV and 25%, with differences under 50% off and 85% right in sign). Trends between faces are barely tested. No measured case had a halogen, a precursor or a large ligand, or was on Mo or a compound."], "members": [{"member": "Mo(110)", "rev-vdW-DF2": 0.37, "r²SCAN+rVV10": 0.3, "optB88-vdW": 0.37, "RPBE": 0.4}, {"member": "Mo(111)", "rev-vdW-DF2": -0.28, "r²SCAN+rVV10": -0.42, "optB88-vdW": -0.27, "RPBE": -0.26}, {"member": "Mo(321)", "rev-vdW-DF2": -0.59, "r²SCAN+rVV10": -0.68, "optB88-vdW": -0.55, "RPBE": -0.61}, {"member": "W(110)", "rev-vdW-DF2": 0.36, "r²SCAN+rVV10": 0.26, "optB88-vdW": 0.37, "RPBE": 0.38}], "agreement": {"margin": 0.05, "all methods but RPBE": {"on_each_member's_sign": {"agree": 4, "disagree": 0}, "on_each_pair's_order": {"agree": 5, "disagree": 0, "too_close_to_tell": 1}}, "all methods": {"on_each_member's_sign": {"agree": 4, "disagree": 0}, "on_each_pair's_order": {"agree": 5, "disagree": 0, "too_close_to_tell": 1}}, "r²SCAN+rVV10 against rev-vdW-DF2": {"on_each_member's_sign": {"agree": 4, "disagree": 0}, "on_each_pair's_order": {"agree": 5, "disagree": 0, "too_close_to_tell": 1}, "mean_difference": -0.1, "mean_absolute_difference_as_percent_of_the_mean_size": 25.0, "mean_absolute_difference_in_changes_between_members_as_percent_of_their_mean_size": 6.2}, "optB88-vdW against rev-vdW-DF2": {"on_each_member's_sign": {"agree": 4, "disagree": 0}, "on_each_pair's_order": {"agree": 5, "disagree": 0, "too_close_to_tell": 1}, "mean_difference": 0.015, "mean_absolute_difference_as_percent_of_the_mean_size": 3.7, "mean_absolute_difference_in_changes_between_members_as_percent_of_their_mean_size": 3.4}, "RPBE against rev-vdW-DF2": {"on_each_member's_sign": {"agree": 4, "disagree": 0}, "on_each_pair's_order": {"agree": 5, "disagree": 0, "too_close_to_tell": 1}, "mean_difference": 0.0125, "mean_absolute_difference_as_percent_of_the_mean_size": 5.6, "mean_absolute_difference_in_changes_between_members_as_percent_of_their_mean_size": 4.3}}}, {"quantity": "the barrier, as the rise from the reactants to the highest of them, the top and the products, in eV", "methods_and_checks": ["Plane-wave PAW DFT. rev-vdW-DF2 made the structures and vibrations, from starts that learned potentials proposed, and r²SCAN+rVV10, optB88-vdW and RPBE are single points on those structures. optB88-vdW is close kin to rev-vdW-DF2, so their agreement shows little, and RPBE has no dispersion, so it binds large fragments too weakly. A star marks what is adsorbed. Each fragment is alone in its cell on a clean face, where a film that grows is crowded and rough. Energies are electronic, with no zero-point energy unless they say so. Against 15 barriers of small molecules on Ru, Rh, Ir and NiAl, derived from measurements (three are those of functionals that match molecular beams, one of them RPBE), the mean absolute error was 0.41 eV (46% of the mean size) in rev-vdW-DF2, 0.50 (55%) in r²SCAN+rVV10, 0.35 (39%) in optB88-vdW and 0.16 (18%) in RPBE. On average rev-vdW-DF2 put the 7 from the gas 0.56 eV (77%) too low, the 5 splittings on the surface 0.29 eV (31%) too low and the 3 recombinations 0.28 eV (22%) too high. In rev-vdW-DF2, 29 differences between them of over 0.2 eV (0.87 on average) were 58% off, and 86% had the right sign. So rev-vdW-DF2 missed our pass mark (0.2 eV and 25%, with differences under 50% off and 85% right in sign). RPBE met it. Trends between faces are barely tested. No measured case had a halogen, a precursor or a large ligand, or was on Mo or a silicide."], "members": [{"member": "Mo(110)", "rev-vdW-DF2": 1.23, "r²SCAN+rVV10": 1.26, "optB88-vdW": 1.22, "RPBE": 1.18}, {"member": "Mo(111)", "rev-vdW-DF2": 0.55, "r²SCAN+rVV10": 0.59, "optB88-vdW": 0.55, "RPBE": 0.43}, {"member": "Mo(321)", "rev-vdW-DF2": 0.92, "r²SCAN+rVV10": 0.94, "optB88-vdW": 0.91, "RPBE": 0.83}, {"member": "W(110)", "rev-vdW-DF2": 1.16, "r²SCAN+rVV10": 1.18, "optB88-vdW": 1.14, "RPBE": 1.09}], "agreement": {"margin": 0.05, "all methods but RPBE": {"on_each_member's_sign": {"agree": 4, "disagree": 0}, "on_each_pair's_order": {"agree": 6, "disagree": 0}}, "all methods": {"on_each_member's_sign": {"agree": 4, "disagree": 0}, "on_each_pair's_order": {"agree": 6, "disagree": 0}}, "r²SCAN+rVV10 against rev-vdW-DF2": {"on_each_member's_sign": {"agree": 4, "disagree": 0}, "on_each_pair's_order": {"agree": 6, "disagree": 0}, "mean_difference": 0.0275, "mean_absolute_difference_as_percent_of_the_mean_size": 2.8, "mean_absolute_difference_in_changes_between_members_as_percent_of_their_mean_size": 3.1}, "optB88-vdW against rev-vdW-DF2": {"on_each_member's_sign": {"agree": 4, "disagree": 0}, "on_each_pair's_order": {"agree": 6, "disagree": 0}, "mean_difference": -0.01, "mean_absolute_difference_as_percent_of_the_mean_size": 1.0, "mean_absolute_difference_in_changes_between_members_as_percent_of_their_mean_size": 2.6}, "RPBE against rev-vdW-DF2": {"on_each_member's_sign": {"agree": 4, "disagree": 0}, "on_each_pair's_order": {"agree": 6, "disagree": 0}, "mean_difference": -0.0825, "mean_absolute_difference_as_percent_of_the_mean_size": 8.5, "mean_absolute_difference_in_changes_between_members_as_percent_of_their_mean_size": 10.1}}}]}